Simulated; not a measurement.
{"formula": "NbV5Ru6", "space_group": "Cmmm", "property": "plasma frequency and Fermi velocity", "method": {"name": "r²SCAN", "program": "The DFT code and BoltzTraP2 26.3.1", "known_error": "In our tests on 28 metals, its plasma frequencies missed the measured ones by 13% in the median and were mostly too high, most of all in the magnets Fe and FeSn, at 1.7 and 2.6 times the measured."}, "notes": ["BoltzTraP2 interpolated the bands from 10958 irreducible k-points. The sums over the Fermi surface are at 300 K, without spin–orbit coupling. The plasma frequency is Drude's, unscreened. All electrons are taken to have one mean free path λ, which isn't calculated. Correlations that make electrons heavier are left out.", "These are the figures of the magnetic order that is given, and can change much with that order.", "The remaining notes are on the crystal's structure and ground state.", "r²SCAN can give a metal moments that are too large, or that the real one lacks, and can choose the wrong order."], "structure": {"cell": {"a": 4.27, "b": 12.798, "c": 6.104}, "sites": [["Nb", "2a", 0, 0, 0], ["V", "2d", 0, 0, 0.5], ["V", "4i", 0, 0.328, 0], ["V", "4j", 0, 0.3332, 0.5], ["Ru", "4l", 0, 0.5, 0.2617], ["Ru", "8n", 0, 0.1674, 0.2611]], "relaxed_in": "r²SCAN", "starting_structure": "a calculated one from the Alexandria database"}, "values": {"plasma_frequency_eV": 4.46, "rms_fermi_velocity_1e5_m_per_s": 3.22, "resistivity_times_mean_free_path_1e-16_ohm_m2": 9.34, "lowest_plasma_frequency_eV": 4.21, "highest_plasma_frequency_eV": 4.68, "resistivity_times_mean_free_path_along_best_axis_1e-16_ohm_m2": 8.46, "resistivity_times_mean_free_path_along_worst_axis_1e-16_ohm_m2": 10.5, "spin_polarisation_of_current_percent": 2}, "ground_state": {"method": "r²SCAN", "program": "dft", "energy_above_hull_meV_per_atom": 51, "magnetic_order": "ferromagnetic"}, "notes_on_the_results": {"notes": ["The plasma frequency is 4.68 eV along a, 4.49 along c and 4.21 along b, with a root mean square of 4.46.", "The resistivity times λ is 8.46 × 10⁻¹⁶ Ω m² along a, 9.31 along c and 10.5 along b, with a harmonic mean of 9.34.", "The mean plasma frequency is 3.19 eV for the majority spin and 3.13 eV for the minority spin, which add in squares. In these sums the two spins have 0.88 and 0.15 states per eV and atom, with root-mean-square velocities of 2.48 and 5.90 × 10⁵ m/s. With one relaxation time, the current's spin polarisation is 2%, in favour of the majority spin."]}, "run_times": {"this_property": ["r²SCAN single point with band energies, 49 runs (12 atoms, 540 k-points, spin-polarised): from 21 s (bands at 88 k-points) to 2.0 min (bands at 422 k-points) on 16 vCPUs, summing to 33 min.", "BoltzTraP2, band interpolation and Boltzmann transport, 4 runs (12 atoms, 25 bands): from 10 s (88 irreducible k-points) to 22 s (1,463 irreducible k-points) on 4 vCPUs (AMD EPYC), summing to 59 s.", "BoltzTraP2, band interpolation and Boltzmann transport, 2 runs (12 atoms, 25 bands): 62 s (4,048 irreducible k-points) and 7.4 min (10,958 irreducible k-points) on 32 vCPUs (Intel Xeon).", "Together these used 13 vCPU-hours."]}}